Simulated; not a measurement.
{"material": "amorphous Si₂₁In₁₁Te₆₈", "nominal_atomic_percent": {"In": 11.0, "Si": 21.0, "Te": 68.0}, "how_its_cells_were_made": "A learned potential (a NEP) cooled 6 melts of about 100 atoms (starting temperature 1200 K) at 0.7 K/ps, under 0.3 GPa, and another, PET-MAD, annealed them. VASP, in r²SCAN+rVV10 without spin, then relaxed each glass's atoms and volume at 0 K. The melts were cooled under a load, which was chosen to bring six trial glasses near their measured densities. So fast a quench leaves more disorder than a real glass has, and the composition may really crystallise or unmix.", "cells": 6, "density": {"method": "The volume that VASP's r²SCAN+rVV10 gave after the learned potential's quench.", "known_error": "It was about 4% under the measured density in 32 chalcogenide glasses and films.", "g_per_cm3": 4.87}, "thermal_conductivity": {"method": "Calculated by the harmonic theory of Allen and Feldman, in r²SCAN+rVV10 without spin, by our plane-wave PAW DFT code. That relaxed each cell's atoms again at its volume, to 0.003 eV/Å, and found its force constants by perturbation theory, at 300 eV and Γ. They were interpolated to 4×4×4 wavevectors, with the long-ranged forces of the Born charges. Those forces are left out in cells 2 and 3, where the filled and empty levels at that k-point, which may be a defect's, lie within 0.5 eV, and the levels there are smeared by 0.05 eV. A mode's diffusivity sums its couplings to the others by the heat flux, and we gave that sum's delta function a Gaussian's standard deviation of 0.31 to 0.34 meV, which is four spacings of the lower half of the modes. The modes have Bose–Einstein statistics, and the structure is frozen at every temperature. Anharmonicity, the long free paths of sound waves, any electrons' heat and a film's interfaces are left out.", "known_error": "It usually reads low, and it failed its check on changes. For about 35 chalcogenide glasses and films at room temperature, it gave a median of about 0.75 of the measured value, and 0.6 to 1.15 for eight in ten. Most bulk selenides read about 0.7, as did Ge₂Sb₂Te₅, the best-measured film, while one laboratory's films and two Te-rich glasses mostly read high. It followed the changes among bulk Ge–Ga–Se glasses, but among like tellurides it did worse than assuming none. Other temperatures are unchecked, and many such glasses soften or crystallise below 600 K.", "numerical_tests": "In tests on about ten chalcogenide cells, another k-point moved the value at 300 K by up to 4%, and the recommended 500 eV by about 1% at most. Leaving out the Born charges' forces lowered it by 2 to 6%. VASP's force constants, with our own sum, gave 7% more in one cell. Twice the atoms moved GeSe₂'s by −1 ± 3%.", "at_300_k_w_per_m_k": 0.112, "its_standard_error_over_the_cells": 0.002, "by_cell_at_300_k_w_per_m_k": {"1": 0.117, "2": 0.106, "3": 0.119, "4": 0.113, "5": 0.105, "6": 0.114}, "thermal_diffusivity_at_300_k_mm2_per_s": 0.103, "by_temperature_w_per_m_k": {"100 K": 0.105, "150 K": 0.109, "200 K": 0.111, "250 K": 0.112, "300 K": 0.112, "400 K": 0.113, "500 K": 0.113, "600 K": 0.113}}, "minimum_thermal_conductivity": {"method": "Cahill and Pohl's formula, for comparison, with the speeds of sound from Voigt's averages of VASP's r²SCAN+rVV10 elastic constants. For those a learned potential proposed how the ions follow a strain.", "known_error": "It reads high. For about 35 chalcogenides, the value at 300 K was a median 1.3 times the measured one, and 1.1 to 2.1 for eight in ten. Such cells' Young's moduli average about 14% under the measured ones, so the speeds are probably a little low.", "longitudinal_and_transverse_speeds_km_per_s": [2.25, 1.25], "at_300_k_w_per_m_k": 0.24, "at_high_temperature_w_per_m_k": 0.24}, "thermodynamics": {"method": "Our harmonic sums over the same r²SCAN+rVV10 modes of our DFT code, at constant volume.", "known_error": "They weren't checked against measurements. They leave out anharmonicity, expansion, the glass transition and the configurational entropy.", "heat_capacity_j_per_g_k": {"100 K": 0.17, "150 K": 0.196, "200 K": 0.21, "250 K": 0.218, "300 K": 0.223, "400 K": 0.229, "500 K": 0.232, "600 K": 0.233}, "vibrational_entropy_at_300_k_j_per_k_and_mole_of_atoms": 44.3, "zero_point_energy_mev_per_atom": 26.1}, "vibrations": {"method": "Our sums over the same harmonic r²SCAN+rVV10 modes and Allen–Feldman diffusivities of our DFT code, with the cells pooled. A participation ratio is 1 where all atoms share a mode's energy equally.", "known_error": "They weren't checked against measurements. In four cells of various glasses, VASP's wavenumbers agreed within about 5 cm⁻¹ (root mean square). So small a cell describes the lowest band poorly, and overstates a localised mode's participation ratio.", "columns": ["per cent of the modes", "their mean diffusivity in mm²/s", "per cent of the conductivity at 300 K", "their mean participation ratio at Γ", "per cent of the infrared intensity at Γ, by the Born charges of cells 1, 4, 5 and 6"], "by_wavenumber_per_cm": {"0 to 50": [22.5, 0.254, 58.6, 0.39, 3.0], "50 to 100": [29.0, 0.112, 33.0, 0.36, 5.9], "100 to 150": [17.0, 0.028, 4.8, 0.17, 11.5], "150 to 200": [10.5, 0.011, 1.1, 0.07, 12.3], "200 to 250": [1.4, 0.002, 0.0, 0.05, 2.6], "250 to 300": [1.5, 0.008, 0.1, 0.03, 7.1], "300 to 350": [8.3, 0.017, 1.2, 0.06, 35.4], "350 to 400": [7.9, 0.018, 1.1, 0.06, 20.6], "400 to 450": [1.3, 0.002, 0.0, 0.03, 1.3], "450 to 500": [0.7, 0.0, 0.0, 0.02, 0.3]}}, "dielectric_response": {"method": "Perturbation theory in r²SCAN+rVV10 by our DFT code, on one shifted k-point, with the ions' part from the harmonic modes at Γ. One soft mode can dominate that part in a cell, so these are medians over cells 1, 4, 5 and 6.", "known_error": "These weren't checked against measurements, and defect levels in a quenched cell's gap can inflate them. In 99 chalcogenide cells the electronic constant was a median 6% above that of a method in VASP, and the static one 9%. In cells 1, 4 and 5, the program warned that the k-points may be too few for this response.", "electronic_dielectric_constant": 9.78, "static_dielectric_constant": 15.9, "mean_born_charges_e": {"In": 2.67, "Si": 1.87, "Te": -0.99}}, "run_times": ["r²SCAN+rVV10 relaxation, perturbation theory with a field and Allen–Feldman sums in our DFT code, 4 runs (98 to 102 atoms): 841 to 3,171 s each on 16 vCPUs (AMD EPYC).", "r²SCAN+rVV10 relaxation, perturbation theory and Allen–Feldman sums in our DFT code, 2 runs (98 to 102 atoms): 938 to 2,726 s each on 16 vCPUs (AMD EPYC)."]}